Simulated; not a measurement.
{"formula": "WC", "space_group": "P-6m2", "property": "dilute substitutional solute", "of": {"solute": "Zn"}, "method": {"name": "r²SCAN supercell, relaxed in a fixed cell and corrected for its strain", "program": "dft", "known_error": "In pure non-magnetic metals, plain r²SCAN missed 22 measured heats of solution by 0.13 eV on average and up to 0.5, 32 changes of volume by 0.6 Å³ and up to 3.8, with transition metals' the worst, and 18 bindings with a vacancy by 0.07 eV and up to 0.2, and all three heats at saturation were 0.3 to 0.7 eV too high; no compound was checked."}, "notes": ["One atom of Zn took the place of one of W or C in a supercell of 64 atoms that repeats every 9.6 Å, and the atoms were relaxed in the fixed cell. Each of two unlike sites was calculated.", "No site between the atoms was calculated. Each relaxation kept its starting symmetry, so a lower form with less would have been missed. Zero-point motion and the entropy of vibrations are left out.", "The values leave out spin–orbit coupling."], "structure": {"cell": {"a": 2.912, "c": 2.836}, "sites": [["W", "1a", 0, 0, 0], ["C", "1d", "1/3", "2/3", 0.5]], "relaxed_in": "r²SCAN", "starting_structure": "a measured one from the Crystallography Open Database"}, "values": {"replaces": "W", "heat_of_solution_from_its_element_eV": 4.39, "chemical_potential_of_the_replaced_atom_for_that_heat_from_its_element_eV": -0.35, "heat_of_solution_at_saturation_eV": 4.39, "change_of_volume_Å3_per_solute_atom": 0.3}, "ground_state": {"method": "r²SCAN", "program": "dft", "energy_above_hull_meV_per_atom": 0, "magnetic_order": "none"}, "notes_on_the_results": {"notes": ["Its heat of solution on W is 4.39 eV, counted from hcp Zn (space group P6_3/mmc). That is for the growth of the host that favours the solute most, with a chemical potential, counted from the element at 0 K, of −0.35 eV for W, in equilibrium with elemental C. It would be 6.35 eV on C, in the growth that favours each. None of the compounds of Zn that were calculated would form first in that growth, so the heat at saturation is the same. The higher that is, the less dissolves.", "Relaxing moves the nearest atoms: 6 C by 0.11 Å outwards on average. By the cell's stress and the host's bulk modulus, each atom of Zn would swell the crystal by 0.3 Å³, or 3% of a mean atom's volume. No moment was put on the solute."]}, "run_times": {"this_property": ["Choice of a supercell: 3 s on 16 vCPUs (AMD EPYC).", "r²SCAN single point, 3 runs (2 atoms, 6,912 k-points): 9 to 16 s each on 4 vCPUs (Intel Xeon), summing to 40 s.", "r²SCAN single point, 4 runs (64 atoms): from 38 s (3×3×3 k-mesh, spin-polarised) to 1.8 min (6×6×6 k-mesh) on 16 vCPUs (AMD EPYC), summing to 4.7 min.", "r²SCAN relaxation in a fixed cell, 4 runs (64 atoms, 3×3×3 k-mesh): from 25 s to 39 s (both of those: 4 steps) on 16 vCPUs (AMD EPYC), summing to 2.2 min.", "Together these used 1.9 vCPU-hours.", "Its runs, timed or not, include those on the perfect crystal, but not any shared ones behind its elements' energies and its competing phases."]}}